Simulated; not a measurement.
{"molecule": "OsMe4", "what": "The cross section and rate for the ionisation of tetramethylosmium by electrons, with its polarisability, in the gas", "formula": "C4H12Os", "ligands": {"Me": "methyl"}, "about": "Each species is calculated as one molecule in vacuum, in its lowest form found. Molecules are chosen to fill series, and some have never been made.", "series": ["The ions of MMe4, in the gas", "The ions of OsX4, in the gas", "The ions of OsMeₙ, in the gas"], "method": {"structure": "The lowest form found of the neutral, a singlet, from starts that the learned potential OrbMol-v2 proposed. It was relaxed in ωB97X-D3(BJ), in PySCF.", "cross_section": "The binary-encounter-Bethe (BEB) model of Kim and Rudd (Phys. Rev. A 50, 3954), a formula with no fitted constant, on the binding and kinetic energies of Hartree–Fock orbitals from PySCF 2.15.1. Those are in def2-TZVP. The level with the largest share (98%) of the orbital that ωB97X-D3(BJ)'s ion lacks is moved to ωB97M-V's vertical ionisation energy, as is any that lies above that, and the others keep Hartree–Fock's energies, which are often too deep. The rates depend strongly on those levels, so they're rougher than the peak. It's the total over all the ions that a collision gives, but leaves out excitation followed by autoionisation. Orbitals of like energies are listed together. Atoms beyond Ne have that basis uncontracted, and SBKJC core potentials, after Huo and Kim (Chem. Phys. Lett. 319, 576). Ionisation from those cores is left out.", "on_G₀W₀'s_levels": "The same sum, on ωB97X-D3(BJ)'s orbitals in that basis, with their binding energies from PySCF's G₀W₀ (density-fitted, by analytic continuation), and with no level moved. Each estimates a band of the photoelectron spectrum, without spin–orbit coupling, though beyond about 20 eV a real band often breaks up into satellites. Levels that DFT puts deeper than 40 eV only keep DFT's energies, and are marked so. A level's make-up is Löwdin's, in the free atoms' orbitals.", "dipole_and_polarisability": "ωB97M-V without its VV10 term, in PySCF, with all electrons in x2c-TZVPPall and diffuse functions. The polarisability is the electronic part alone, from the dipole in small static fields."}, "checks_against_measurements": ["On 1 measured peak cross section of a transition metal's compound, BEB on Hartree–Fock's levels is off by 0.30 Å² (2.0%), but that is too few to judge. BEB on G₀W₀'s levels is off by 9.7%.", "The rates, and the cross sections away from the peak, aren't checked.", "On 23 measured first photoelectron bands of transition metals' compounds (mostly closed shells), G₀W₀ is off by a mean of 0.25 eV (2.6%) and at most 0.7 eV, which passes the limit of 5% that was set beforehand. Their deeper levels aren't checked.", "On 16 measured polarisabilities (of hydrides, halides, three metallocenes and OsO4), ωB97M-V is off by a mean of 0.31 Å³ (3.6%), which passes the limit of 6% that was set beforehand, as do its trends. It had no case like this one, so this counts as unchecked."], "vertical_ionisation_energy_eV": {"ωB97M-V": 7.27, "PBE0-D3(BJ)": 7.14, "r²SCAN-D4": 7.03, "B2GP-PLYP-D3(BJ)": 7.22, "CCSD(T)": 7.32}, "Hartree–Fock_orbitals_[binding_eV,kinetic_eV,electrons]": [[9.4, 52.8, 4, "moved to the ionisation energy"], [11.9, 38.2, 6], [12.3, 27.5, 2], [14.5, 26.1, 6], [15.1, 24.6, 6], [15.6, 27.3, 4], [24.8, 34.2, 6], [25.3, 31.8, 2], [61.8, 56.1, 6], [106.8, 42.6, 2], [305.0, 435.9, 8]], "BEB_cross_section_Å²": {"8 eV": 0.285, "10 eV": 1.1, "12 eV": 1.84, "15 eV": 3.73, "20 eV": 8.2, "30 eV": 14.1, "50 eV": 18.7, "70 eV": 19.5, "100 eV": 18.8, "200 eV": 14.7, "500 eV": 8.57, "1000 eV": 5.17}, "its_peak": {"eV": 70, "Å²": 19.5}, "BEB_rate_coefficient_for_Maxwellian_electrons_m³_per_s": {"kT = 2 eV": {"value": 1.2e-15, "with_the_methods'_highest_and_lowest_ionisation_energies": [1.2e-15, 1.4e-15]}, "kT = 3 eV": {"value": 6.6e-15, "with_the_methods'_highest_and_lowest_ionisation_energies": [6.5e-15, 7.3e-15]}, "kT = 5 eV": {"value": 3.3e-14, "with_the_methods'_highest_and_lowest_ionisation_energies": [3.3e-14, 3.5e-14]}, "kT = 10 eV": {"value": 1.5e-13, "with_the_methods'_highest_and_lowest_ionisation_energies": [1.5e-13, 1.5e-13]}}, "on_G₀W₀'s_levels": {"G₀W₀_levels_[binding_eV,kinetic_eV,electrons,make-up]": [[7.2, 51.7, 4, "83% Os 5d"], [10.8, 39.7, 6, "55% C 2p, 35% Os 5d"], [11.5, 27.8, 2, "72% C 2p"], [13.5, 26.8, 6, "59% C 2p, 39% H 1s"], [14.1, 25.9, 10, "55% C 2p, 33% H 1s"], [21.7, 34.5, 8, "53% C 2s, 40% H 1s"], [55.0, 56.4, 6, "98% Os 5p", "DFT's"], [95.6, 43.4, 2, "95% Os 5s", "DFT's"], [279.2, 435.5, 8, "99% C 1s", "DFT's"]], "BEB_cross_section_Å²": {"8 eV": 0.322, "10 eV": 1.16, "12 eV": 2.31, "15 eV": 4.96, "20 eV": 10.1, "30 eV": 16.6, "50 eV": 21.3, "70 eV": 22.0, "100 eV": 21.0, "200 eV": 16.3, "500 eV": 9.39, "1000 eV": 5.65}, "its_peak": {"eV": 67, "Å²": 22.0}, "BEB_rate_coefficient_for_Maxwellian_electrons_m³_per_s": {"kT = 2 eV": 1.4e-15, "kT = 3 eV": 8e-15, "kT = 5 eV": 4e-14, "kT = 10 eV": 1.8e-13}, "agreement": "Its first level, at 7.21 eV, is within 1% of ωB97M-V's vertical ionisation energy without its spin–orbit shift. Its peak is 13% above that on Hartree–Fock's levels, and its rate at kT = 3 eV is 21% above theirs."}, "in_ωB97M-V": {"dipole_moment_D": 0.0, "mean_polarisability_Å³": 14.9}, "atoms_in_ωB97X-D3(BJ)_Å": "Os 0.000 0.000 0.000; C -0.123 -1.899 0.655; H 0.879 -2.370 0.684; H -0.551 -1.935 1.676; H -0.769 -2.503 -0.012; C 1.181 1.063 1.236; H 1.263 2.112 0.893; H 2.200 0.630 1.273; H 0.770 1.066 2.264; C -1.840 0.816 -0.036; H -2.508 0.247 -0.711; H -2.289 0.815 0.976; H -1.797 1.863 -0.394; C 0.781 0.021 -1.855; H 0.147 -0.559 -2.554; H 0.857 1.057 -2.237; H 1.795 -0.424 -1.859", "run_times": ["ωB97X-D3(BJ) relaxations of a neutral species, with its vibrations, and its single points in four functionals and with spin–orbit coupling, and its ions at that structure, its Hartree–Fock orbitals and its dipole in small fields, in PySCF (17 atoms): 652 s on 8 vCPUs (AMD EPYC).", "ωB97X-D3(BJ) single points of a neutral and its cation, with the neutral's Hartree–Fock orbitals and G0W0 levels, in PySCF (17 atoms): 136 s on 8 vCPUs (AMD EPYC)."]}